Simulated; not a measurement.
{"formula": "Au4Ga3Sb3", "space_group": "P3m1", "property": "Mössbauer parameters", "of": {"nucleus": "121Sb"}, "method": {"name": "r²SCAN", "program": "dft", "known_error": "In our tests its isomer shifts missed 16 measured ones by 0.5 mm/s on average, and its quadrupole couplings missed 83 measured ones of various elements, three of them Sb's, by 10% in the median."}, "notes": ["The parameters are for atoms at rest. Velocities are for the γ ray of 37.13 keV. The coupling is eQVzz, for the ground level's tabulated quadrupole moment Q of −543 mb (Stone, IAEA, INDC(NDS)-0833, 2021). A site's number counts its element's sites in the structure's order.", "The isomer shift is against InSb, from the density at the nucleus by a straight line that is fitted to the measured shifts of 16 sites. In our tests that line put InSb itself at +0.47 mm/s, and not at zero. How well it ranks similar crystals hasn't been tested.", "Spin–orbit coupling is left out, which can move the gradients at and beside Au and Sb. In our tests it moved some heavy elements' by next to nothing, and Bi's in Bi₂Se₃ by over half."], "values": {"sites": {"Sb1": {"isomer_shift_mm_per_s": -2.31, "quadrupole_coupling_mm_per_s": -4.84, "Vzz_1e21_V_per_m2": 11.0, "asymmetry": 0, "Vzz_axis": "along c (towards a neighbouring Au)"}, "Sb2": {"isomer_shift_mm_per_s": -3.5, "quadrupole_coupling_mm_per_s": -1.82, "Vzz_1e21_V_per_m2": 4.14, "asymmetry": 0, "Vzz_axis": "along c"}, "Sb3": {"isomer_shift_mm_per_s": -2.91, "quadrupole_coupling_mm_per_s": -0.78, "Vzz_1e21_V_per_m2": 1.78, "asymmetry": 0, "Vzz_axis": "along c"}}, "mean_isomer_shift_mm_per_s": -2.91}, "structure": {"cell": {"a": 4.406, "c": 13.159}, "sites": [["Au", "1a", 0, 0, 0], ["Au", "1a", 0, 0, 0.228], ["Au", "1b", "1/3", "2/3", 0.486], ["Au", "1b", "1/3", "2/3", 0.7094], ["Ga", "1a", 0, 0, 0.4243], ["Ga", "1a", 0, 0, 0.7761], ["Ga", "1b", "1/3", "2/3", 0.2895], ["Sb", "1b", "1/3", "2/3", 0.9177], ["Sb", "1c", "2/3", "1/3", 0.1247], ["Sb", "1c", "2/3", "1/3", 0.5913]], "relaxed_in": "r²SCAN", "starting_structure": "a calculated one, made by putting other elements into a structure from the Materials Project or the Crystallography Open Database and relaxing it with the learned potential PET-OMat"}, "ground_state": {"method": "r²SCAN", "program": "dft", "energy_above_hull_meV_per_atom": 84, "magnetic_order": "none"}, "notes_on_the_results": {"notes": ["By Löwdin's projections, Sb1's valence shell holds 1.77 s and 3.28 p electrons, of which the p orbital along the axis of Vzz holds 1.03 electrons, and the two across it 1.13 each on average; Sb2's valence shell holds 1.84 s and 3.32 p electrons, of which the p orbital along the axis of Vzz holds 1.05 electrons, and the two across it 1.13 each on average; Sb3's valence shell holds 1.79 s and 3.32 p electrons, of which the p orbital along the axis of Vzz holds 1.05 electrons, and the two across it 1.13 each on average. These counts move charge from anions to cations, so they compare only between sites with like neighbours, and to about 0.03 electron. In our tests an imbalance of under 0.2 electron followed the gradient poorly. In a few test crystals an s electron was worth about −19 mm/s of shift, and a p electron +1."]}, "run_times": {"this_property": ["r²SCAN single point with electric field gradients, 2 runs (10 atoms): 21 s (900 k-points) and 32 s (2,304 k-points) on 16 vCPUs (AMD EPYC).", "r²SCAN single point (10 atoms, 484 k-points): 53 s on 4 vCPUs (AMD EPYC).", "Together these used 18 vCPU-minutes."]}}